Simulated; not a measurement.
{"formula": "Na2NpI6", "space_group": "R-3", "property": "electric field gradients and quadrupole couplings", "method": {"name": "r²SCAN+rVV10", "program": "dft", "known_error": "In our tests on 74 crystals, none a known magnet or with a U, 83 quadrupole couplings lay typically 10% from the measured ones, but small ones can be far off, and in four salts with nearly degenerate d orbitals Fe's Mössbauer splittings were mostly 1.6 to 3 times too large."}, "notes": ["The gradients are for atoms at rest. Vzz is the tensor's principal value of largest size. A coupling is the size of eQVzz/h, for the isotope's tabulated quadrupole moment Q (Stone, IAEA, INDC(NDS)-0833, 2021).", "Spin–orbit coupling is left out, which can move the gradients at and beside Np and I. In our tests it moved some heavy elements' by next to nothing, and Bi's in Bi₂Se₃ by over half.", "The gradients are those of the magnetic state, whose order, uneven filling of the orbitals or slight distortion can give a site a gradient or an asymmetry that the structure's symmetry forbids. Where it makes a site's atoms differ, the largest is given. An NQR line leaves out the hyperfine field of that order, which would split it.", "The remaining notes are on the crystal's structure and ground state.", "A partly filled 5f shell has several states in r²SCAN, and a calculation can end in one that is up to 0.1 eV per atom above the lowest, with another gap and another ranking of the magnetic orders.", "The ground state's moments on neptunium are the spins alone, without the orbital moments that spin–orbit coupling brings. The real moments on neptunium, and their order, may be quite different, or they may vanish.", "r²SCAN puts the filled 5f levels of neptunium too high and the empty ones too low, so the real gap may be much wider than r²SCAN's, as it was by 1.5 to 2 eV in our tests of three dioxides.", "With spin–orbit coupling a gap in r²SCAN+rVV10 is usually too narrow, so it needn't be nearer the real one than the gap without.", "r²SCAN+rVV10 can choose the wrong magnetic order, or give one to a crystal that really has none."], "caution": "The crystal's structure or ground state is in some doubt; see the notes after the results.", "structure": {"cell": {"a": 7.695, "c": 20.71}, "sites": [["Na", "6c", 0, 0, 0.3305], ["Np", "3a", 0, 0, 0], ["I", "18f", -0.0064, 0.3128, 0.9146]], "relaxed_in": "r²SCAN+rVV10", "starting_structure": "a calculated one, made by putting other elements into a structure from the Materials Project or the Crystallography Open Database and relaxing it with the learned potential PET-OMat"}, "values": {"sites": {"Na": {"Vzz_1e21_V_per_m2": 0.042, "asymmetry": 0.0, "isotope": "23Na", "quadrupole_coupling_size_MHz": 0.107, "highest_NQR_line_MHz": 0.053}, "Np": {"Vzz_1e21_V_per_m2": null}, "I": {"Vzz_1e21_V_per_m2": 13.4, "asymmetry": 0.06, "Vzz_axis": "towards a neighbouring Np", "isotope": "127I", "quadrupole_coupling_size_MHz": 223, "highest_NQR_line_MHz": 66.9}}}, "ground_state": {"method": "r²SCAN+rVV10", "program": "dft", "energy_above_hull_meV_per_atom": 0, "magnetic_order": "antiferromagnetic"}, "notes_on_the_results": {"notes": ["In 10²¹ V/m², Vzz comes out as −2.1 (asymmetry 0.02) at Np. That isn't given as a value, since the f shell may be partly filled, and this calculation can't be relied on for which of its orbitals are filled.", "Among the atoms of I, Vzz lies along 3 different directions.", "By Löwdin's projections, I's p orbital along the axis of Vzz holds 1.67 electrons, and the two across it 1.83 each on average. These counts move charge from anions to cations, so they compare only between sites with like neighbours, and to about 0.03 electron. In our tests an imbalance of under 0.2 electron followed the gradient poorly.", "The remaining notes are on the crystal's structure and ground state.", "The spins lie 7.7 Å or more apart and hardly couple, so they would be paramagnetic at all but the lowest temperatures.", "The ground state's band edges weren't searched for again with spin–orbit coupling, so its gap with that may be too wide."]}, "run_times": {"this_property": ["r²SCAN+rVV10 single point with electric field gradients (18 atoms, 64 k-points, spin-polarised): 2.1 min on 16 vCPUs (Intel Xeon).", "r²SCAN+rVV10 single point (18 atoms, 64 k-points, spin-polarised): 2.1 min on 16 vCPUs (Intel Xeon).", "Together these used 66 vCPU-minutes."]}}